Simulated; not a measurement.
{"formula": "Pd5Pt2Cu5", "space_group": "C2/m", "property": "optical response and colour of a metal", "method": {"name": "r²SCAN", "program": "dft", "known_error": "In our tests on 21 metals, its reflectance near 633 nm missed the measured one by 4 percentage points in the median, but by 19 to 28 in copper, TiN and AuAl₂, and in an earlier test by 38 in VN."}, "notes": ["The spectrum is that of independent particles, without local fields or spin–orbit coupling. The free electrons' damping isn't calculated, but taken as 0.1 eV. The transitions between bands are smeared by 0.1 eV, and their lifetimes, which would smooth peaks and dips, are left out.", "A reflectance is a flat surface's at normal incidence, and the colour is that of its mirror reflection in daylight. They and ε are means over polarisations. The film is free-standing and has that mean ε, and the sunlight is AM1.5G. The sphere is far smaller than the wavelength, and a value for a range is a mean over photon energy.", "r²SCAN puts the filled d bands of Cu too high, so any transitions from them begin too low, in a true metal by some tenths of an eV.", "The lowest plasmon is taken as the first energy at which ε₁ rises through zero with an ε₂ under 2, or under 5 if that zero is sharp."], "values": {"unscreened_plasma_energy_of_free_electrons_eV": 4.65, "least_unscreened_plasma_energy_over_polarisations_eV": 3.84, "polarisation_of_plasmon_and_onset": "in the direction in which the crystal conducts best", "lowest_plasmon_eV": null, "interband_onset_eV": null, "reflectance_percent": {"450 nm": 58, "550 nm": 63, "633 nm": 66, "650 nm": 67}, "permittivity_at_633_nm": {"ε1": -11, "ε2": 20}, "interband_ε2": {"0.5 eV": 80, "0.75 eV": 56, "1 eV": 45, "1.25 eV": 39, "1.5 eV": 29, "2 eV": 19, "3 eV": 11, "5 eV": 5.6}, "plasmonic_quality_−ε1/ε2_at_633_nm": 0.57, "colour_CIELAB": {"L*": 83, "a*": 1, "b*": 4, "C*": 5}, "sunlight_absorbed_by_an_opaque_piece_percent": 31, "daylight_through_a_10_nm_film_percent": 24, "width_of_hyperbolic_range_eV": 0.0, "absorption_of_a_small_sphere_in_water_um2_per_um3": {"400 to 700 nm": 17, "700 to 1350 nm": 3.7}, "mean_interband_ε2_from_800_to_2500_nm": 47}, "structure": {"cell": {"a": 11.552, "b": 3.709, "c": 8.558, "beta": 116.54}, "sites": [["Pd", "2a", 0, 0, 0], ["Pd", "4i", 0.0829, 0, 0.7543], ["Pd", "4i", 0.2451, 0, 0.2405], ["Pt", "4i", 0.1627, 0, 0.4963], ["Cu", "2d", 0, 0.5, 0.5], ["Cu", "4i", 0.3328, 0, 0.0018], ["Cu", "4i", 0.4171, 0, 0.7517]], "relaxed_in": "r²SCAN", "starting_structure": "a calculated one from the Alexandria database"}, "ground_state": {"method": "r²SCAN", "program": "dft", "energy_above_hull_meV_per_atom": 36, "magnetic_order": "none"}, "notes_on_the_results": {"notes": ["The free electrons' plasma energy is 4.65 eV (5.1 at 31° from a, 5.0 along b and 3.8 at 57° from c). The plasmon is given for light polarised in the direction in which the crystal conducts best. That polarisation's ε₁ first rises through zero at 7.33 eV, but with an ε₂ of 2.7 that is too damped to count as a plasmon. With such a loss a zero counts only if its width is under a fifth of its energy, and this one's width is 4.54 eV. That polarisation has no plasmon up to 24 eV.", "For light polarised in the direction in which the crystal conducts best, the ε₂ of the transitions between bands is already over 1 at 0.3 eV, the lowest energy that is looked at, so no onset is given.", "The absorption of a small sphere of it in water has no strong, clear peak between 0.5 and 5 eV, but rises to 86 μm² per μm³ by 5 eV. The sphere's plasmon needs ε₁ near −3.5 and a small ε₂.", "From 7.33 eV to 7.50 eV, ε₁ is negative for one polarisation and positive for another, and that is the widest of several such stretches. But to count as hyperbolic it has to be larger in size than ε₂ in both, and no such range is 0.05 eV wide. Within that stretch it comes nearest at 7.42 eV, where ε is −0.09 + 2.6i at 46° from a and 0.10 + 2.8i at 20° from c."]}, "run_times": {"this_property": ["r²SCAN single point with independent-particle optics (12 atoms, 400 k-points, 199 bands, k·p interpolation between the k-points): 2.1 min on 16 vCPUs (Intel Xeon)."]}}